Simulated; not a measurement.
{"formula": "ZrTi2Au6", "space_group": "C2/m", "property": "relaxed structure and formation energy", "method": {"name": "r²SCAN", "program": "our DFT code", "known_error": "On alloys and other crystals with few anions or none in our tests, it missed measured formation enthalpies by 0.05 eV per atom and volumes by 1.5% on average. Its competing phases and elements may have used any of our builds. Put on one zero, their energies agreed within 0.13 meV per atom in nine of ten, but about one magnetic run in fifty ended in another state."}, "notes": ["A learned potential took the relaxation's first steps, and DFT finished it. No distortion of lower symmetry was looked for, except any that an order of spins or orbitals brings, so the crystal may be unstable against one.", "The values with spin–orbit coupling rest on a further run, with no atom moved and the spins started along c. All the others leave it out. In our tests on six compounds, our DFT code and VASP differed by 0.01 eV per atom on average in the coupling's effect on the formation energy.", "The hull is built from a list of measured and predicted phases of these elements, in the same method. Most of those were relaxed by a learned potential and then loosely by DFT, which in a few left the potential's cell as it was.", "In our tests the cohesive energies of 22 transition metals missed by 0.4 eV per atom on average, and a compound carries its elements' errors in proportion.", "The states at the Fermi level are averaged over about 0.1 eV.", "A label such as Au1 counts that element's sites, in the structure's order.", "The formation energy is relative to ω-Zr (lower in r²SCAN than its usual form), ω-Ti (lower in r²SCAN than its usual form) and fcc Au.", "Our list of phases has no other structure of this formula, so none was compared.", "r²SCAN can give a metal moments that are too large, or that the real one lacks, and can choose the wrong order."], "values": {"formation_energy_eV_per_atom": -0.444, "energy_above_hull_meV_per_atom": 95, "cohesive_energy_eV_per_atom": 4.4, "band_gap_eV": 0.0, "states_at_fermi_level_per_eV_per_atom": 0.62, "unenhanced_sommerfeld_coefficient_mJ_per_K2_per_mol_of_atoms": 1.47, "density_g_per_cm3": 14.22, "volume_Å3_per_atom": 17.75, "magnetic_order": "antiferromagnetic", "kind_of_order_is_decided_in_this_method": true, "net_moment_μB_per_formula_unit": 0.0, "formation_energy_with_spin_orbit_eV_per_atom": -0.475, "band_gap_with_spin_orbit_eV": 0.0, "states_at_fermi_level_with_spin_orbit_per_eV_per_atom": 0.64, "dimensions_of_bonding": 3, "is_polar": false, "nearest_neighbours_Å": {"Au–Au": 2.82, "Ti–Au": 2.84, "Zr–Au": 2.84}, "neighbours": {"Zr": "10 Au at 2.84 to 2.91 Å and 4 Ti at 3.53 Å", "Ti": "10 Au at 2.84 to 2.89 Å, 2 Ti at 3.52 Å and 2 Zr at 3.53 Å", "Au1": "5 Au at 2.82 to 2.91 Å, 3 Zr (1 at 2.84, 1 at 2.86 and 1 at 2.87 Å) and 2 Ti at 2.89 Å", "Au2": "5 Au at 2.83 to 2.91 Å, 4 Ti (1 at 2.84, 2 at 2.86 and 1 at 2.88 Å) and 1 Zr at 2.91 Å"}, "lowest_mixture_of_other_formulas": [{"formula": "TiAu2", "space_group": "Cmcm", "share_of_atoms": 0.667, "formation_energy_eV_per_atom": -0.489, "structure_is_from": "our own calculations"}, {"formula": "ZrAu2", "space_group": "I4/mmm", "share_of_atoms": 0.333, "formation_energy_eV_per_atom": -0.637, "structure_is_from": "the Materials Project"}], "energy_above_that_mixture_meV_per_atom": 95}, "structure": {"cell": {"a": 4.937, "b": 15.096, "c": 4.948, "beta": 119.95}, "sites": [["Zr", "2a", 0, 0, 0], ["Ti", "4h", 0, 0.1669, 0.5], ["Au", "4i", 0.3299, 0, 0.6668], ["Au", "8j", 0.1644, 0.3324, 0.8334]], "relaxed_in": "r²SCAN", "before_relaxation": {"source": "a calculated one from the Alexandria database", "space_group": "C2/m", "cell": {"a": 4.962, "b": 15.262, "c": 4.962, "beta": 119.73}, "sites": [["Zr", "2a", 0, 0, 0], ["Ti", "4h", 0, 0.166, 0.5], ["Au", "4i", 0.3303, 0, 0.6662], ["Au", "8j", 0.1663, 0.3321, 0.8326]]}}, "run_times": {"relaxation_and_ground_state": ["The learned potential PET-MAD, first guess at the structure, which DFT may not use (9 atoms): 12 s on 4 vCPUs (AMD EPYC).", "Our DFT code, r²SCAN single point, 4 runs (9 atoms): from 19 s (60 k-points, spin-polarised) to 58 s (192 k-points, spin-polarised, light settings) on 4 vCPUs (Intel Xeon), summing to 2.5 min.", "Our DFT code, r²SCAN single point, 12 runs (spin-polarised): from 15 s (18 atoms, 96 k-points, light settings) to 77 s (18 atoms, 300 k-points) on 16 vCPUs, summing to 6.5 min.", "Our DFT code, r²SCAN relaxation, 2 runs (spin-polarised): 24 s (9 atoms, 320 k-points, 5 steps) and 2.7 min (18 atoms, 300 k-points, 4 steps) on 16 vCPUs.", "Our DFT code, r²SCAN single point with band energies (18 atoms, 300 k-points, bands at 222 k-points, spin-polarised): 2.0 min on 16 vCPUs (Intel Xeon).", "Our DFT code, r²SCAN single point with density of states (18 atoms, 60 k-points, 480-point k-mesh for the density of states, spin-polarised): 33 s on 16 vCPUs (AMD EPYC).", "Our DFT code, r²SCAN+SOC single point with density of states (18 atoms, 60 k-points, 480-point k-mesh for the density of states): 4.8 min on 16 vCPUs (Intel Xeon).", "Together these used 4.7 vCPU-hours."]}}